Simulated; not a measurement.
{"formula": "Ca2Ni3AlP4", "space_group": "P-4m2", "property": "orbital make-up of the electronic states", "method": {"name": "r²SCAN, with Löwdin's projections of the states", "program": "our DFT code", "known_error": "In our tests on 61 crystals, our DFT code and VASP agreed within 0.05 eV on a centre and 1 point on a share nine times in ten, but another choice of orbitals often changes a share by 10 to 60% of itself, and typically moves a centre by 0.1 eV, or by 0.3 for an early metal's d and 0.7 for a metal's p."}, "notes": ["Our DFT code projects the states on free atoms' orbitals, made orthogonal by Löwdin's method, and our own script averages over energy, so counts and shares are approximate.", "A shell's centre is the mean energy of the middle 80% of its filled states, over all its element's atoms, and its marks are the means around their 10% and 90% points. Its count includes its share of the bonds, so a formally empty shell has one too.", "Energies are from the Fermi level, and states are counted down to −12 eV, or −17 for Al 3p and P 3p. A shell may have gaps between its marks, so its centre is a mean and needn't be a level. Weight in a distant band can pull a mark far out, and the centre too.", "Densities of states are of both spins, and are converged to about 5%, except beside narrow peaks and in dips. Those at the Fermi level are averaged over about 0.1 eV, so beside a steep edge they take in its tail.", "The rest of the states lies in shells that aren't named, such as most elements' outer s, or in no orbital, as between the atoms. Most metals' empty p shells aren't projected on, so their neighbours' counts and shares take in part of that weight.", "The empty d shell of Ca is projected on for the shares, and not for the counts.", "The d shell of Ca is wide enough to take in part of the neighbours' states, so its weight at the Fermi level can be too high."], "structure": {"cell": {"a": 3.948, "c": 9.62}, "sites": [["Ca", "2g", 0, 0.5, 0.2662], ["Ni", "1a", 0, 0, 0], ["Ni", "2g", 0, 0.5, 0.6135], ["Al", "1b", 0.5, 0.5, 0], ["P", "1c", 0.5, 0.5, 0.5], ["P", "1d", 0, 0, 0.5], ["P", "2g", 0, 0.5, 0.8539]], "relaxed_in": "r²SCAN", "starting_structure": "a calculated one from the Alexandria database"}, "values": {"filled_shells": {"Ni 3d": {"electrons_per_atom": 8.9, "centre_eV": -2.51, "lower_mark_eV": -4.7, "upper_mark_eV": -1.1}, "Al 3p": {"electrons_per_atom": 2.2, "centre_eV": null, "lower_mark_eV": null, "upper_mark_eV": -1.7}, "P 3p": {"electrons_per_atom": 4.0, "centre_eV": -4.64, "lower_mark_eV": -7.3, "upper_mark_eV": -1.3}}, "states_at_the_fermi_level_per_eV_per_atom": 0.3, "mean_states_per_eV_per_atom_in_ranges_from_the_fermi_level": {"−1.5 to 0 eV": 0.51, "−0.3 to 0 eV": 0.3, "0 to 0.3 eV": 0.31, "0 to 1.5 eV": 0.24}, "shares_at_the_fermi_level_percent": {"Ni 3d": 48, "P 3p": 34, "Ca 3d": 7, "Al 3p": 1, "the rest": 10}, "states_at_the_fermi_level_per_eV_per_atom_of_its_element": {"Ca 3d": 0.1, "Ni 3d": 0.47, "Al 3p": 0.035, "P 3p": 0.25}}, "ground_state": {"method": "r²SCAN", "program": "our DFT code", "energy_above_hull_meV_per_atom": 104, "magnetic_order": "none"}, "notes_on_the_results": {"notes": ["Part of Al 3p lies far down, among the s bands, which pull its lower mark down to −12.0 eV, and can pull its centre too, which comes out at −6.11 eV, so neither is given as a value.", "Within 1.5 eV of the Fermi level the density of states, per eV and atom and averaged over about 0.1 eV, is highest (0.90) at the lower end of that range. Within 1.5 eV of the Fermi level it is lowest (0.16) at +0.60 eV."]}, "run_times": {"this_property": ["Our DFT code, r²SCAN single point with density of states, 2 runs (10 atoms, 324 k-points, 2,023-point k-mesh for the density of states): 23 to 32 s each on 16 vCPUs (Intel Xeon).", "Of these, the runs added for the analysis of the shells (methods run: r²SCAN) used 6.1 vCPU-minutes.", "Of these, the runs added for the analysis of the Fermi level (methods run: r²SCAN) used 8.5 vCPU-minutes.", "A calculation may also rest on runs that weren't added for it."]}}